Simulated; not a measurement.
{"formula": "Ca2LaAg2", "space_group": "P4/mbm", "property": "plasma frequency and Fermi velocity", "method": {"name": "r²SCAN", "program": "The DFT code and BoltzTraP2 26.3.1", "known_error": "In our tests on 28 metals, its plasma frequencies missed the measured ones by 13% in the median and were mostly too high, most of all in the magnets Fe and FeSn, at 1.7 and 2.6 times the measured."}, "notes": ["BoltzTraP2 interpolated the bands from 1179 irreducible k-points. The sums over the Fermi surface are at 300 K, without spin–orbit coupling. The plasma frequency is Drude's, unscreened. All electrons are taken to have one mean free path λ, which isn't calculated. Correlations that make electrons heavier are left out."], "values": {"plasma_frequency_eV": 2.61, "rms_fermi_velocity_1e5_m_per_s": 3.51, "resistivity_times_mean_free_path_1e-16_ohm_m2": 28.2, "lowest_plasma_frequency_eV": 2.16, "highest_plasma_frequency_eV": 3.35, "resistivity_times_mean_free_path_along_best_axis_1e-16_ohm_m2": 18.7, "resistivity_times_mean_free_path_along_worst_axis_1e-16_ohm_m2": 37.9}, "structure": {"cell": {"a": 8.009, "c": 4.586}, "sites": [["Ca", "4g", 0.1653, 0.6653, 0], ["La", "2b", 0, 0, 0.5], ["Ag", "4h", 0.376, 0.876, 0.5]], "relaxed_in": "r²SCAN", "starting_structure": "a calculated one from the Alexandria database"}, "ground_state": {"method": "r²SCAN", "program": "dft", "energy_above_hull_meV_per_atom": 36, "magnetic_order": "none"}, "notes_on_the_results": {"notes": ["The plasma frequency is 2.16 eV in the ab plane and 3.35 along c, with a root mean square of 2.61. On their own k-mesh, these sums have 0.62 states per eV and atom at the Fermi level.", "The resistivity times λ is 37.9 × 10⁻¹⁶ Ω m² in the ab plane and 18.7 along c, with a harmonic mean of 28.2."]}, "run_times": {"this_property": ["r²SCAN single point with band energies (10 atoms, 160 k-points, bands at 36 k-points): 21 s on 4 vCPUs (AMD EPYC).", "r²SCAN single point with band energies, 8 runs (10 atoms, 160 k-points): from 11 s (bands at 80 k-points) to 31 s (bands at 1,179 k-points) on 16 vCPUs (AMD EPYC), summing to 2.5 min.", "BoltzTraP2, band interpolation and Boltzmann transport, 5 runs (10 atoms, 8 bands): from 2 s (36 irreducible k-points) to 11 s (1,179 irreducible k-points) on 4 vCPUs (AMD EPYC), summing to 23 s.", "Together these used 43 vCPU-minutes."]}}